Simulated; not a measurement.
{"material": "amorphous Si₂₈Sb₁₄Ge₁₂Se₄₆", "nominal_atomic_percent": {"Ge": 12.0, "Sb": 14.0, "Se": 46.0, "Si": 28.0}, "how_its_cells_were_made": "A learned potential (a NEP) cooled 6 melts of about 100 atoms (starting temperature 1200 K) at 0.7 K/ps, under 0.3 GPa, and another, PET-MAD, annealed them. VASP, in r²SCAN+rVV10 without spin, then relaxed each glass's atoms and volume at 0 K. The melts were cooled under a load, which was chosen to bring six trial glasses near their measured densities. So fast a quench leaves more disorder than a real glass has, and the composition may really crystallise or unmix.", "cell": "Number 4 of 6. One cell's values scatter about the glass's.", "atoms_in_the_cell": {"Ge": 12, "Sb": 14, "Se": 46, "Si": 28}, "structure": {"method": "A learned potential's quench, last relaxed in r²SCAN+rVV10 by our DFT code.", "cubic_cell_side_angstrom": 14.291, "positions_angstrom": {"Ge": [[2.9, 13.57, 4.12], [8.07, 2.25, 1.47], [3.94, 13.14, 11.11], [2.61, 11.76, 7.66], [4.53, 9.43, 12.39], [4.61, 12.89, 13.53], [1.34, 13.94, 8.09], [4.79, 2.55, 13.99], [4.45, 3.16, 3.36], [4.75, 0.41, 0.93], [2.65, 5.4, 11.52], [5.68, 1.41, 4.68]], "Sb": [[1.49, 5.06, 13.95], [2.22, 2.37, 13.37], [4.88, 6.8, 12.23], [3.04, 10.81, 14.19], [1.45, 13.99, 10.82], [2.39, 2.54, 10.45], [3.81, 6.47, 0.6], [6.91, 11.77, 0.1], [2.64, 1.32, 2.35], [6.56, 13.99, 2.82], [0.54, 7.3, 6.94], [9.65, 10.47, 10.42], [5.07, 10.28, 1.84], [5.72, 4.38, 1.34]], "Se": [[13.79, 5.03, 7.72], [5.27, 0.42, 9.74], [1.89, 10.4, 5.74], [13.2, 12.2, 13.12], [4.39, 7.31, 8.48], [12.77, 0.6, 5.21], [8.64, 5.01, 3.62], [7.44, 8.43, 6.7], [2.29, 10.15, 9.41], [11.83, 1.08, 12.44], [6.9, 9.74, 12.82], [5.81, 11.02, 5.34], [10.42, 3.0, 1.21], [12.18, 9.72, 10.63], [10.53, 9.54, 13.96], [9.72, 12.54, 5.1], [8.12, 0.91, 13.71], [7.48, 5.91, 9.67], [9.56, 12.46, 12.07], [6.06, 10.72, 9.03], [5.79, 3.11, 11.88], [9.69, 9.0, 2.97], [10.68, 7.19, 8.23], [0.82, 8.3, 2.9], [8.69, 1.56, 10.19], [3.67, 0.69, 5.98], [12.17, 5.97, 11.31], [6.99, 1.15, 6.74], [1.1, 4.59, 3.61], [9.19, 4.45, 12.56], [14.14, 8.68, 13.67], [3.81, 6.93, 4.7], [12.14, 9.43, 5.82], [9.7, 3.67, 7.26], [3.03, 4.16, 6.83], [14.23, 3.32, 10.91], [1.16, 7.02, 10.36], [10.07, 12.06, 8.4], [13.65, 12.29, 8.14], [9.36, 1.65, 4.45], [6.35, 4.86, 6.3], [11.25, 13.68, 1.91], [12.27, 6.15, 1.51], [11.91, 1.15, 8.66], [0.3, 11.9, 2.49], [12.11, 4.06, 4.55]], "Si": [[11.72, 11.44, 4.87], [4.21, 10.81, 10.43], [11.51, 9.7, 1.72], [4.84, 12.2, 3.59], [6.45, 6.61, 7.75], [8.56, 5.1, 5.91], [11.8, 13.25, 9.29], [0.23, 6.61, 4.37], [5.36, 14.11, 7.57], [10.83, 14.25, 4.1], [12.28, 11.74, 2.61], [12.46, 10.04, 12.86], [10.28, 3.47, 3.38], [10.79, 7.92, 4.65], [13.98, 5.37, 9.96], [3.04, 6.46, 6.84], [11.68, 13.21, 11.71], [5.02, 11.83, 7.32], [13.34, 12.8, 5.86], [9.35, 7.24, 6.38], [3.14, 4.72, 4.6], [0.98, 12.21, 4.7], [7.98, 2.53, 12.14], [10.65, 4.36, 10.78], [10.92, 2.02, 10.55], [12.28, 6.22, 3.81], [9.57, 5.28, 8.9], [13.3, 8.2, 1.48]]}}, "density": {"method": "The volume that VASP's r²SCAN+rVV10 gave after the learned potential's quench.", "known_error": "It was about 4% under the measured density in 32 chalcogenide glasses and films.", "g_per_cm3": 3.98}, "thermal_conductivity": {"method": "Calculated by the harmonic theory of Allen and Feldman, in r²SCAN+rVV10 without spin, by our plane-wave PAW DFT code. That relaxed the cell's atoms again at its volume, to 0.003 eV/Å, and found its force constants by perturbation theory, at 300 eV and Γ. They were interpolated to 4×4×4 wavevectors, with the long-ranged forces of the Born charges. A mode's diffusivity sums its couplings to the others by the heat flux, and we gave that sum's delta function a Gaussian's standard deviation of 0.5 meV, which is four spacings of the lower half of the modes. The modes have Bose–Einstein statistics, and the structure is frozen at every temperature. Anharmonicity, the long free paths of sound waves, any electrons' heat and a film's interfaces are left out.", "known_error": "It usually reads low, and it failed its check on changes. For about 35 chalcogenide glasses and films at room temperature, it gave a median of about 0.75 of the measured value, and 0.6 to 1.15 for eight in ten. Most bulk selenides read about 0.7, as did Ge₂Sb₂Te₅, the best-measured film, while one laboratory's films and two Te-rich glasses mostly read high. It followed the changes among bulk Ge–Ga–Se glasses, but among like tellurides it did worse than assuming none. Other temperatures are unchecked, and many such glasses soften or crystallise below 600 K.", "at_300_k_w_per_m_k": 0.153, "along_x_y_and_z_at_300_k_w_per_m_k": [0.135, 0.154, 0.17], "by_temperature_w_per_m_k": {"100 K": 0.13, "150 K": 0.141, "200 K": 0.147, "250 K": 0.151, "300 K": 0.153, "400 K": 0.156, "500 K": 0.157, "600 K": 0.157}}, "dielectric_response": {"method": "Perturbation theory in r²SCAN+rVV10 by our DFT code, on one shifted k-point, with the ions' part from the harmonic modes at Γ. One soft mode can dominate that part in a cell.", "known_error": "These weren't checked against measurements, and defect levels in a quenched cell's gap can inflate them. In 99 chalcogenide cells the electronic constant was a median 6% above that of a method in VASP, and the static one 9%. In this cell, the program warned that the k-points may be too few for this response.", "electronic_dielectric_constant": 7.96, "static_dielectric_constant": 10.0, "mean_born_charges_e": {"Ge": 1.0, "Sb": 0.23, "Se": -1.41, "Si": 1.77}}, "run_times": ["r²SCAN+rVV10 relaxation, perturbation theory with a field and Allen–Feldman sums in our DFT code (100 atoms): 916 s on 16 vCPUs (AMD EPYC)."]}